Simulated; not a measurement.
{"formula": "Ba2InO3I", "space_group": "P4/nmm", "property": "refractive index and optical absorption", "method": {"name": "r²SCAN with spin–orbit coupling, by independent particles, with the shift that would give HSE06's gap without the coupling, and without excitons, local fields or phonons", "program": "dft", "known_error": "In our tests it missed 15 measured gaps of compounds of Tl, Pb or Bi by 0.4 eV on average, mostly too low, and eight refractive indices were 4% too high."}, "notes": ["Each transition is smeared by 0.1 eV, which limits how well an onset is placed.", "Local fields would lower the index and the absorption most for light polarised perpendicular to its layers. In our tests on four layered semiconductors, that index less the one within the layers was 0.2 to 0.6 too high, so a large birefringence may be half the real one, and a small one many times too small or of the wrong sign.", "The onsets share the error of HSE06's gap. In our tests on 31 oxides and halides of Zn, Cd, Ga, In, Ge, Sn or Sb, HSE06's gap was nearly always narrower than the measured one, by 0.55 eV on average.", "The remaining notes are on the crystal's structure and ground state.", "The gap of an oxide of Zn, Cd, In or tetravalent Sn in r²SCAN+rVV10 is often half the real one.", "With spin–orbit coupling a gap in r²SCAN+rVV10 is usually too narrow, so it needn't be nearer the real one than the gap without."], "structure": {"origin_choice": 2, "cell": {"a": 4.26, "c": 16.757}, "sites": [["Ba", "2c", 0.25, 0.25, 0.0845], ["Ba", "2c", 0.25, 0.25, 0.3116], ["In", "2c", 0.25, 0.25, 0.8096], ["O", "2c", 0.25, 0.25, 0.9338], ["O", "4f", 0.75, 0.25, 0.2104], ["I", "2c", 0.25, 0.25, 0.5869]], "relaxed_in": "r²SCAN+rVV10", "starting_structure": "a calculated one, made by putting other elements into a structure from the Materials Project or the Crystallography Open Database and relaxing it with the learned potential PET-OMat"}, "values": {"refractive_index_at_long_wavelengths": 2.04, "electronic_permittivity": 4.15, "refractive_index_at_589_nm": 2.11, "refractive_index_at_589_nm_by_polarisation": {"across c": 2.09, "along c": 2.14}, "birefringence_at_long_wavelengths": 0.03, "birefringence_at_589_nm": 0.047, "abbe_number": null, "onset_of_direct_absorption_at_1_per_μm_eV": 2.96, "onset_above_band_gap_eV": 0.31, "onset_of_direct_absorption_at_10_per_μm_eV": 4.36, "direct_absorption_at_589_nm_per_μm": 0, "efficiency_of_an_ideal_solar_cell_0.5_μm_thick_by_direct_absorption_percent": 5.6}, "ground_state": {"method": "r²SCAN+rVV10", "program": "dft", "energy_above_hull_meV_per_atom": 0, "magnetic_order": "none"}, "notes_on_the_results": {"notes": ["Every transition is moved up by 0.58 eV, which without the coupling would make the least direct gap 2.97 eV, as in HSE06. The coupling narrows r²SCAN's least direct gap by 0.32 eV, to 2.08 eV, which the shift makes 2.65 eV. It narrows r²SCAN's band gap by 0.32 eV, and the same change turns the 2.97 eV in HSE06 into 2.65 eV.", "Direct absorption that is under 1 per μm, but can still matter in a thick piece, begins at the least direct gap of 2.65 eV.", "Some polarisation reaches 1 per μm at 2.92 eV, and at 3.36 eV all of them do, a spread of 0.44 eV. By axis, it is first reached at 3.36 eV across c and 2.92 eV along c.", "Up to 10 eV, the mean ε₂, smoothed by 0.1 eV, has a peak of 5.9 at 7.2 eV.", "The mean index rises by 0.0640 from 656 to 486 nm, for an Abbe number of 17.3, which doesn't count, since the crystal absorbs at or near those wavelengths.", "Sunlight (AM1.5G) offers 4.5 mA/cm² above the band gap of 2.65 eV, of which a film 500 nm thick on a mirror, with no reflection at its front, absorbs 2.6. With only the radiative loss of a perfect absorber with that gap, a film's efficiency would be 5.6%.", "Without the coupling, by the same functional and shift, absorption would reach 1 per μm at 3.14 eV, which is 0.17 eV above its band gap of 2.97 eV; the spread between polarisations would be 0.09 eV; the index at 589 nm would be 2.10; the Abbe number would be 19.7; a film's efficiency would be 3.5%."]}, "run_times": {"this_property": ["r²SCAN single point, 2 runs (14 atoms): 9 s (32 k-points) and 17 s (144 k-points) on 4 vCPUs (AMD EPYC).", "r²SCAN single point with band energies, 2 runs (14 atoms, 32 k-points): 11 s (bands at 6 k-points) and 17 s (bands at 42 k-points) on 4 vCPUs (AMD EPYC).", "HSE06 single point with band energies (14 atoms, 36 k-points, bands at 4 k-points): 21 s on 16 vCPUs (AMD EPYC).", "r²SCAN+SOC single point with band energies (14 atoms, 32 k-points, with a search for the band edges over many further k-points): 12 s on 16 vCPUs (AMD EPYC).", "r²SCAN+SOC single point with independent-particle optics (14 atoms, 98 k-points, 6,272-point k-mesh for the optics, 292 bands): 19 min on 16 vCPUs (AMD EPYC).", "r²SCAN single point with independent-particle optics (14 atoms, 98 k-points, 6,272-point k-mesh for the optics, 146 bands): 1.8 min on 16 vCPUs (AMD EPYC).", "r²SCAN single point with independent-particle optics (14 atoms, 50 k-points, 146 bands, k·p interpolation between the k-points): 67 s on 4 vCPUs (AMD EPYC).", "Together these used 5.9 vCPU-hours."]}}